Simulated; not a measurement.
{"formula": "Cr3Se4", "space_group": "P-3m1", "property": "relaxed structure and formation energy", "method": {"name": "r²SCAN+rVV10", "program": "dft", "known_error": "On layered crystals in our tests, it missed measured formation enthalpies by 0.08 eV per atom and volumes by 1.9% on average. Its competing phases and elements may have used any of our builds. Put on one zero, their energies agreed within 0.13 meV per atom in nine of ten, but about one magnetic run in fifty ended in another state."}, "notes": ["A learned potential took the relaxation's first steps, and DFT finished it. No distortion of lower symmetry was looked for, except any that an order of spins or orbitals brings, so the crystal may be unstable against one.", "The hull is built from a list of measured and predicted phases of these elements, in the same method. Most of those were relaxed by a learned potential and then loosely by DFT, which in a few left the potential's cell as it was.", "In our tests the cohesive energies of 22 transition metals missed by 0.4 eV per atom on average, and a compound carries its elements' errors in proportion.", "The states at the Fermi level are averaged over about 0.1 eV.", "A label such as Cr1 counts that element's sites, in the structure's order.", "The formation energy is relative to antiferromagnetic bcc Cr and trigonal Se.", "Without a U, r²SCAN+rVV10 can turn an insulating sulfide or selenide with moments into a metal, as r²SCAN did GaV₄S₈ in our tests, though most such metals had no gap in HSE06 either.", "r²SCAN+rVV10 can give a metal moments that are too large, or that the real one lacks, and can choose the wrong order.", "r²SCAN's large moments on Cr made several metals' volumes over 5% too large in our tests."], "caution": "Some of these results are doubtful; see the notes after them.", "values": {"formation_energy_eV_per_atom": -0.76, "energy_above_hull_meV_per_atom": 67, "cohesive_energy_eV_per_atom": 3.91, "band_gap_eV": 0.0, "states_at_fermi_level_per_eV_per_atom": 0.31, "unenhanced_sommerfeld_coefficient_mJ_per_K2_per_mol_of_atoms": 0.73, "density_g_per_cm3": 5.65, "volume_Å3_per_atom": 19.81, "magnetic_order": "ferromagnetic", "kind_of_order_is_decided_in_this_method": true, "net_moment_μB_per_formula_unit": 10.0, "dimensions_of_bonding": 2, "is_polar": false, "nearest_neighbours_Å": {"Cr–Se": 2.47}, "neighbours": {"Cr1": "6 Se at 2.62 Å [CrSe₆ octahedron]", "Cr2": "6 Se (3 at 2.47 and 3 at 2.67 Å) [CrSe₆ octahedron, angles 86 to 96°]", "Se1": "6 Cr (3 at 2.62 and 3 at 2.67 Å)", "Se2": "3 Cr at 2.47 Å"}, "shortest_distances_of_other_pairs_Å": {"Cr–Cr": 3.18}, "lowest_mixture_of_other_formulas": [{"formula": "Cr5Se6", "space_group": "P-31c", "share_of_atoms": 0.524, "formation_energy_eV_per_atom": -0.783, "structure_is_by_analogy": true}, {"formula": "Cr2Se3", "space_group": "R-3", "share_of_atoms": 0.476, "formation_energy_eV_per_atom": -0.834, "structure_is_from": "the Materials Project"}], "energy_above_that_mixture_meV_per_atom": 48}, "measured": ["Measured on Cr3Se4 (monoclinic, NiAs-related, C2/m): density 5.818 g/cm³ (X-ray density, X-ray diffraction)."], "structure": {"cell": {"a": 3.664, "c": 11.931}, "sites": [["Cr", "1a", 0, 0, 0], ["Cr", "2c", 0, 0, 0.2666], ["Se", "2d", "1/3", "2/3", 0.1295], ["Se", "2d", "1/3", "2/3", 0.626]], "relaxed_in": "r²SCAN+rVV10", "before_relaxation": {"source": "a calculated one from the Alexandria database", "space_group": "P-3m1", "cell": {"a": 3.683, "c": 12.247}, "sites": [["Cr", "1a", 0, 0, 0], ["Cr", "2c", 0, 0, 0.2596], ["Se", "2d", "1/3", "2/3", 0.1242], ["Se", "2d", "1/3", "2/3", 0.6365]]}}, "notes_on_the_results": {"notes": ["Through its 6 Se, Cr1 shares faces with 2 Cr, edges with 6 Cr, and corners with 12 Cr (Cr–Se–Cr 133°). Through its 6 Se, Cr2 shares a face with 1 Cr, edges with 6 Cr, and corners with 6 Cr (Cr–Se–Cr 133°).", "The strongest bonds, judged by their lengths, form layers, and the shortest contact between those is Se–Se at 3.68 Å.", "The crystal lies 67 meV per atom above another structure of this formula, one from the Materials Project in space group C2/m. That structure has a formation energy of −0.826 eV per atom and 19.7 Å³ per atom, and is listed with 7 atoms in its primitive cell. On its own mesh of k-points, that structure's gap is zero in r²SCAN+rVV10 (a full calculation may find another magnetic order, and a gap that differs by about 1 eV). The Materials Project or the COD lists a sample in that space group.", "The Cr ions lie on a symmetry axis and, by a rough count from the net moment, may have their d level partly filled, and no run started from a Jahn–Teller distortion that alternates from ion to ion. So r²SCAN+rVV10 could have missed a gap that needs such a distortion, or an order of the orbitals or charges."]}, "run_times": {"relaxation_and_ground_state": ["The learned potential PET-OMat, first guess at the structure, which DFT may not use (7 atoms): 7 s on 4 vCPUs (AMD EPYC).", "r²SCAN+rVV10 single point, 5 runs (7 atoms, spin-polarised): from 11 s (98 k-points) to 21 s (300 k-points, light settings) on 4 vCPUs (Intel Xeon), summing to 71 s.", "r²SCAN+rVV10 single point, 8 runs (spin-polarised, light settings): from 3 s (14 atoms, 144 k-points) to 29 s (28 atoms, 72 k-points) on 16 vCPUs, summing to 96 s.", "r²SCAN+rVV10 relaxation, 7 runs (spin-polarised): from 9 s (7 atoms, 300 k-points, 7 steps) to 33 s (14 atoms, 150 k-points, 10 steps) on 16 vCPUs, summing to 2.5 min.", "r²SCAN+rVV10 single point with band energies, 2 runs (7 atoms, 882 k-points, spin-polarised): 9 s (bands at 182 k-points) and 9 s (bands at 27 k-points) on 16 vCPUs.", "Together these used 76 vCPU-minutes."]}}